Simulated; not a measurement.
{"formula": "RhZn", "space_group": "C2/m", "property": "orbital make-up of the electronic states", "method": {"name": "r²SCAN, with Löwdin's projections of the states", "program": "our DFT code", "known_error": "In our tests on 61 crystals, our DFT code and VASP agreed within 0.05 eV on a centre and 1 point on a share nine times in ten, but another choice of orbitals often changes a share by 10 to 60% of itself, and typically moves a centre by 0.1 eV, or by 0.3 for an early metal's d and 0.7 for a metal's p."}, "notes": ["Our DFT code projects the states on free atoms' orbitals, made orthogonal by Löwdin's method, and our own script averages over energy, so counts and shares are approximate.", "A shell's centre is the mean energy of the middle 80% of its filled states, over all its element's atoms, and its marks are the means around their 10% and 90% points. Its count includes its share of the bonds, so a formally empty shell has one too.", "In our tests against measurement (in arXiv:1505.05245 and arXiv:2007.11150), r²SCAN put the d states of Zn and Cd 1.6 to 3.2 eV too high.", "Energies are from the Fermi level, and states are counted down to −12 eV, or −17 for Zn 3d. A shell may have gaps between its marks, so its centre is a mean and needn't be a level. Weight in a distant band can pull a mark far out, and the centre too.", "Densities of states are of both spins, and are converged to about 5%, except beside narrow peaks and in dips. Those at the Fermi level are averaged over about 0.1 eV, so beside a steep edge they take in its tail.", "The rest of the states lies in shells that aren't named, such as most elements' outer s, or in no orbital, as between the atoms. Most metals' empty p shells aren't projected on, so their neighbours' counts and shares take in part of that weight."], "values": {"filled_shells": {"Rh 4d": {"electrons_per_atom": 8.6, "centre_eV": -2.45, "lower_mark_eV": -5.0, "upper_mark_eV": -0.8}, "Zn 3d": {"electrons_per_atom": 10.0, "centre_eV": -7.19, "lower_mark_eV": -7.6, "upper_mark_eV": -6.4}}, "states_at_the_fermi_level_per_eV_per_atom": 0.39, "mean_states_per_eV_per_atom_in_ranges_from_the_fermi_level": {"−1.5 to 0 eV": 0.95, "−0.3 to 0 eV": 0.36, "0 to 0.3 eV": 0.45, "0 to 1.5 eV": 0.43}, "shares_at_the_fermi_level_percent": {"Rh 4d": 69, "Zn 3d": 1, "the rest": 30}, "states_at_the_fermi_level_per_eV_per_atom_of_its_element": {"Rh 4d": 0.53, "Zn 3d": 0.012}}, "structure": {"cell": {"a": 9.501, "b": 2.792, "c": 4.427, "beta": 112.55}, "sites": [["Rh", "4i", 0.1306, 0, 0.2983], ["Zn", "4i", 0.3821, 0, 0.2053]], "relaxed_in": "r²SCAN", "starting_structure": "a calculated one from the Alexandria database"}, "ground_state": {"method": "r²SCAN", "program": "our DFT code", "energy_above_hull_meV_per_atom": 77, "magnetic_order": "none"}, "notes_on_the_results": {"notes": ["Within 1.5 eV of the Fermi level the density of states, per eV and atom and averaged over about 0.1 eV, is highest (1.33) at −0.75 eV. Within 1.5 eV of the Fermi level it is lowest (0.26) at +1.40 eV.", "The remaining notes are on the crystal's structure and ground state.", "The crystal lies 77 meV per atom above another structure of this formula, one from the Materials Project in space group Pm-3m."]}, "run_times": {"this_property": ["Our DFT code, r²SCAN single point with density of states (4 atoms, 1,521 k-points, 10,000-point k-mesh for the density of states): 25 s on 16 vCPUs (Intel Xeon)."]}}